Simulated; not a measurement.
{"formula": "K8H3Br4Cl", "space_group": "R-3m", "property": "band gap", "method": {"name": "HSE06, without phonons or spin–orbit coupling, but for the values that name the coupling", "program": "dft"}, "notes": ["Whether the gap is direct is left open, since the calculated cell is nearly 4 copies of a smaller one, whose bands it folds together."], "values": {"band_gap_eV": 4.88, "gap_type": null, "least_direct_gap_eV": null, "band_gap_with_spin_orbit_eV": 4.88}, "structure": {"cell": {"a": 8.778, "c": 21.666}, "sites": [["K", "6c", 0, 0, 0.2401], ["K", "18h", 0.1621, 0.8379, 0.092], ["H", "9d", 0.5, 0, 0.5], ["Br", "3a", 0, 0, 0], ["Br", "9e", 0.5, 0, 0], ["Cl", "3b", 0, 0, 0.5]], "relaxed_in": "r²SCAN+rVV10", "starting_structure": "a calculated one from the Alexandria database"}, "ground_state": {"method": "r²SCAN+rVV10", "program": "dft", "energy_above_hull_meV_per_atom": 28, "band_gap_eV": 4.25, "magnetic_order": "none"}, "notes_on_the_results": {"notes": ["Spin–orbit coupling doesn't change the gap in r²SCAN on this structure, and so is taken not to change HSE06's."], "on_the_method": {"known_error": "In our tests on ten ionic halides to which it gave 4 to 6 eV, HSE06 was 1.1 to 2.6 eV narrower than the measured band gap."}}, "run_times": {"this_property": ["HSE06 single point with band energies (16 atoms, 16 k-points, bands at 3 k-points): 37 s on 16 vCPUs (Intel Xeon).", "r²SCAN single point, 2 runs (16 atoms): 6 s (108 k-points) and 11 s (3×3×3 k-mesh) on 4 vCPUs.", "r²SCAN single point with band energies (16 atoms, 3×3×3 k-mesh, bands at 36 k-points): 7 s on 16 vCPUs (Intel Xeon).", "r²SCAN single point with band energies (16 atoms, 3×3×3 k-mesh, bands at 22 k-points): 19 s on 4 vCPUs (Intel Xeon).", "r²SCAN+SOC single point with band energies (16 atoms, 3×3×3 k-mesh, with a search for the band edges over many further k-points): 14 s on 16 vCPUs (Intel Xeon).", "Together these used 18 vCPU-minutes.", "Of these, the runs added for a study of the band edges with spin–orbit coupling (methods run: r²SCAN, r²SCAN+SOC) used 8.0 vCPU-minutes.", "A calculation may also rest on runs that weren't added for it."]}}